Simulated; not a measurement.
{"formula": "Ca2N", "space_group": "R-3m", "property": "relaxed structure and ground state", "method": {"name": "LDA", "program": "dft", "in_general": "The crystal is relaxed with density functional theory in a plane-wave PAW code, using LDA, the local density approximation, with spin. DFT starts from a learned potential's guess (PET-MAD or PET-OMat) where that lies near the starting structure, and from the starting structure too where the guess goes far. A few collinear magnetic orders are tried wherever a moment survives, and the relaxation keeps the starting symmetry unless such an order lowers it. All this is at 0 K, for perfectly ordered crystals, without zero-point energy, spin–orbit coupling, a Hubbard U or long-range dispersion forces.", "caveats": ["Its PAW files were made for PBE, and in tests two programs' LDA formation energies typically differed by 0.01 eV per atom, and by 0.02 in oxides."]}, "values": {"volume_Å3_per_atom": 22.21, "density_g_per_cm3": 2.35, "formation_energy_eV_per_atom": -1.011, "band_gap_eV": 0.0, "magnetic_order": "none"}, "structure": {"cell": {"a": 3.507, "c": 18.766}, "sites": [["Ca", "6c", 0, 0, 0.2675], ["N", "3a", 0, 0, 0]], "relaxed_in": "LDA", "starting_structure": "a measured one from the Crystallography Open Database", "before_relaxation": {"space_group": "R-3m", "cell": {"a": 3.627, "c": 18.972}, "sites": [["Ca", "6c", 0, 0, 0.2663], ["N", "3a", 0, 0, 0]]}}, "measured": ["Measured at 298 K: a = 3.627 Å and c = 18.972 Å (Baker et al., Acta Crystallographica E, 2001; COD 2200084). The relaxed volume is 7.5% smaller. In the measured cell, the relaxed fractional coordinates put every atom within 0.03 Å of its measured place."], "notes_on_the_results": {"notes": ["Relaxed Ca₂N: space group R-3m, 3 atoms in the primitive cell, 22.21 Å³ per atom, 2.35 g/cm³", "Neighbours: Ca has 3 N at 2.37 Å [CaN₃, with angles of 95°]. N has 6 Ca at 2.37 Å [NCa₆ octahedron, angles 85 to 95°]. The shortest Ca–Ca distance is 3.19 Å.", "The strongest bonds, judged by their lengths, form layers, and the shortest contact between those is Ca–Ca at 4.29 Å.", "Formation energy: −1.011 eV per atom, from fcc Ca (space group Fm-3m) and N₂ molecules.", "Magnetism: no moments survive from a start with parallel spins.", "Band gap (LDA): none, so it is a metal. The density of states at the Fermi level, averaged over about 0.1 eV, is 0.30 per eV per atom."]}, "run_times": {"this_calculation": ["LDA single point, 3 runs (3 atoms): from 4 s (196 k-points, spin-polarised) to 5 s (500 k-points, spin-polarised, light settings) on 4 vCPUs, summing to 13 s.", "LDA relaxation (3 atoms, 578 k-points, 6 steps): 5 s on 4 vCPUs (AMD EPYC).", "LDA relaxation (3 atoms, 4,000 k-points, 5 steps): 10 s on 16 vCPUs (AMD EPYC).", "LDA single point with band energies (3 atoms, 864 k-points, bands at 319 k-points): 8 s on 4 vCPUs (AMD EPYC).", "Together these used 4.4 vCPU-minutes."]}}